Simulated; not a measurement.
{"formula": "Ba2Ga7Al", "space_group": "P-4m2", "property": "orbital make-up of the electronic states", "method": {"name": "r²SCAN, with Löwdin's projections of the states", "program": "our DFT code", "known_error": "In our tests on 61 crystals, our DFT code and VASP agreed within 0.05 eV on a centre and 1 point on a share nine times in ten, but another choice of orbitals often changes a share by 10 to 60% of itself, and typically moves a centre by 0.1 eV, or by 0.3 for an early metal's d and 0.7 for a metal's p."}, "notes": ["Our DFT code projects the states on free atoms' orbitals, made orthogonal by Löwdin's method, and our own script averages over energy, so counts and shares are approximate.", "A shell's centre is the mean energy of the middle 80% of its filled states, over all its element's atoms, and its marks are the means around their 10% and 90% points. Its count includes its share of the bonds, so a formally empty shell has one too.", "Energies are from the Fermi level, and states are counted down to −17 eV. A shell may have gaps between its marks, so its centre is a mean and needn't be a level. Weight in a distant band can pull a mark far out, and the centre too.", "Densities of states are of both spins, and are converged to about 5%, except beside narrow peaks and in dips. Those at the Fermi level are averaged over about 0.1 eV, so beside a steep edge they take in its tail.", "The rest of the states lies in shells that aren't named, such as most elements' outer s, or in no orbital, as between the atoms. Most metals' empty p shells aren't projected on, so their neighbours' counts and shares take in part of that weight.", "The empty d shell of Ba is projected on for the shares, and not for the counts.", "The d shell of Ba is wide enough to take in part of the neighbours' states, so its weight at the Fermi level can be too high.", "These states are calculated without spin–orbit coupling, which would split Ba 5p."], "values": {"filled_shells": {"Ba 5p": {"electrons_per_atom": 5.9, "centre_eV": -13.73, "lower_mark_eV": -13.9, "upper_mark_eV": -12.3}, "Ga 4s": {"electrons_per_atom": 1.1, "centre_eV": -6.47, "lower_mark_eV": -9.4, "upper_mark_eV": -2.6}, "Ga 4p": {"electrons_per_atom": 2.3, "centre_eV": -3.23, "lower_mark_eV": -8.7, "upper_mark_eV": -0.8}, "Al 3p": {"electrons_per_atom": 2.1, "centre_eV": -3.51, "lower_mark_eV": -9.2, "upper_mark_eV": -0.8}}, "states_at_the_fermi_level_per_eV_per_atom": 0.23, "mean_states_per_eV_per_atom_in_ranges_from_the_fermi_level": {"−1.5 to 0 eV": 0.36, "−0.3 to 0 eV": 0.22, "0 to 0.3 eV": 0.22, "0 to 1.5 eV": 0.36}, "shares_at_the_fermi_level_percent": {"Ga 4p": 60, "Ba 5d": 16, "Ga 4s": 10, "Al 3p": 8, "the rest": 6}, "states_at_the_fermi_level_per_eV_per_atom_of_its_element": {"Ba 5d": 0.18, "Ga 4s": 0.033, "Ga 4p": 0.2, "Al 3p": 0.18}}, "structure": {"cell": {"a": 4.537, "c": 10.867}, "sites": [["Ba", "2g", 0, 0.5, 0.2476], ["Ga", "1a", 0, 0, 0], ["Ga", "1b", 0.5, 0.5, 0], ["Ga", "1c", 0.5, 0.5, 0.5], ["Ga", "2g", 0, 0.5, 0.6307], ["Ga", "2g", 0, 0.5, 0.8712], ["Al", "1d", 0, 0, 0.5]], "relaxed_in": "r²SCAN", "starting_structure": "a calculated one from the Alexandria database"}, "ground_state": {"method": "r²SCAN", "program": "our DFT code", "energy_above_hull_meV_per_atom": 4, "magnetic_order": "none"}, "notes_on_the_results": {"notes": ["Within 1.5 eV of the Fermi level the density of states, per eV and atom and averaged over about 0.1 eV, is highest (0.55) at the lower end of that range. Within 1.5 eV of the Fermi level it is lowest (0.19) at −0.05 eV."]}, "run_times": {"this_property": ["Our DFT code, r²SCAN single point with density of states, 2 runs (10 atoms, 256 k-points, 1,350-point k-mesh for the density of states): 30 to 31 s each on 16 vCPUs (AMD EPYC).", "Of these, the runs added for the analysis of the shells (methods run: r²SCAN) used 8.0 vCPU-minutes.", "Of these, the runs added for the analysis of the Fermi level (methods run: r²SCAN) used 8.3 vCPU-minutes.", "A calculation may also rest on runs that weren't added for it."]}}